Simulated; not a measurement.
{"formula": "CsSc2F7", "space_group": "Cmmm", "property": "refractive index and optical absorption", "method": {"name": "r²SCAN by independent particles, moved to HSE06's gap, without excitons, local fields, phonons or spin–orbit coupling", "program": "dft", "known_error": "In our tests on 54 crystals with direct gaps over 1.2 eV, it missed the refractive index measured below the gap by 3% on average, while Abbe numbers were about a quarter too high, and absorption near the edge was often only half the measured."}, "notes": ["The onsets rest on HSE06's gap, which is too narrow in such halides, and leave out excitons, which lower a real edge and so take back part of that error. In our tests on five, that gap lay from 1.5 eV under the measured edge of absorption to 0.3 above it.", "Coordinates of k are in the reciprocal axes of the conventional cell.", "The remaining notes are on the crystal's structure and ground state.", "The gap of a halide in r²SCAN is typically 25 to 35% too narrow, by our tests."], "values": {"refractive_index_at_long_wavelengths": 1.53, "electronic_permittivity": 2.34, "refractive_index_at_589_nm": 1.54, "refractive_index_at_589_nm_by_polarisation": {"along a": 1.56, "along b": 1.54, "along c": 1.53}, "birefringence_at_long_wavelengths": 0.028, "birefringence_at_589_nm": 0.029, "abbe_number": 80, "onset_of_direct_absorption_at_1_per_μm_eV": 8.56, "onset_above_band_gap_eV": 0.63, "onset_of_direct_absorption_at_10_per_μm_eV": 8.99, "direct_absorption_at_589_nm_per_μm": 0, "efficiency_of_an_ideal_solar_cell_0.5_μm_thick_by_direct_absorption_percent": 0.0}, "structure": {"cell": {"a": 6.512, "b": 11.096, "c": 4.116}, "sites": [["Cs", "2a", 0, 0, 0], ["Sc", "4j", 0, 0.31, 0.5], ["F", "2c", 0.5, 0, 0.5], ["F", "4i", 0, 0.3052, 0], ["F", "8q", 0.1903, 0.1515, 0.5]], "relaxed_in": "r²SCAN", "starting_structure": "a calculated one, made by putting other elements into a structure from the Materials Project or the Crystallography Open Database and relaxing it with the learned potential PET-OMat"}, "ground_state": {"method": "r²SCAN", "program": "dft", "energy_above_hull_meV_per_atom": 8, "magnetic_order": "none"}, "notes_on_the_results": {"notes": ["Every transition is moved up by 1.81 eV, which makes the least direct gap 8.20 eV, as in HSE06. The band gap in HSE06 is 7.93 eV, and without phonons nothing is absorbed between the two.", "The transition across r²SCAN's least direct gap, at the zone-boundary point k = (0, 1, 0), is forbidden or nearly so: its Kane energy 2|p|²/m is under 0.01 eV. The first transition at that point whose mean Kane energy is 1 eV or more lies 1.02 eV higher.", "Direct absorption that is under 1 per μm, but can still matter in a thick piece, begins at the least direct gap of 8.20 eV.", "Some polarisation reaches 1 per μm at 8.37 eV, and at 8.80 eV all of them do, a spread of 0.42 eV. By axis, it is first reached at 8.80 eV along a, 8.55 eV along b and 8.37 eV along c. In between, the strongest absorption falls back to 1.0 per μm, at 8.55 eV.", "Up to 15 eV, the mean ε₂, smoothed by 0.1 eV, has peaks of 2.7 at 9.8 eV, 3.5 at 11.3 eV and 2.0 at 13.8 eV."]}, "run_times": {"this_property": ["HSE06 single point with band energies (10 atoms, 45 k-points, bands at 5 k-points): 11 s on 16 vCPUs (Intel Xeon).", "r²SCAN single point with independent-particle optics (10 atoms, 120 k-points, 60-point k-mesh for the optics, 84 bands, k·p interpolation between the k-points): 78 s on 4 vCPUs (Intel Xeon).", "r²SCAN single point with independent-particle optics (10 atoms, 120 k-points, 1 k-point for the optics, 32 empty bands): 17 s on 4 vCPUs (Intel Xeon).", "Together these used 9.3 vCPU-minutes."]}}